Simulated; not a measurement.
{"formula": "Sr2Pd3Bi4", "space_group": "Fmmm", "property": "orbital make-up of the electronic states", "method": {"name": "r²SCAN+rVV10, with Löwdin's projections of the states", "program": "our DFT code", "known_error": "In our tests on 61 crystals, our DFT code and VASP agreed within 0.05 eV on a centre and 1 point on a share nine times in ten, but another choice of orbitals often changes a share by 10 to 60% of itself, and typically moves a centre by 0.1 eV, or by 0.3 for an early metal's d and 0.7 for a metal's p."}, "notes": ["Our DFT code projects the states on free atoms' orbitals, made orthogonal by Löwdin's method, and our own script averages over energy, so counts and shares are approximate.", "A shell's centre is the mean energy of the middle 80% of its filled states, over all its element's atoms, and its marks are the means around their 10% and 90% points. Its count includes its share of the bonds, so a formally empty shell has one too.", "Energies are from the Fermi level, and states are counted down to −12 eV, or −17 for Bi 6s and Bi 6p. A shell may have gaps between its marks, so its centre is a mean and needn't be a level. Weight in a distant band can pull a mark far out, and the centre too.", "Densities of states are of both spins, and are converged to about 5%, except beside narrow peaks and in dips. Those at the Fermi level are averaged over about 0.1 eV, so beside a steep edge they take in its tail.", "The rest of the states lies in shells that aren't named, such as most elements' outer s, or in no orbital, as between the atoms. Most metals' empty p shells aren't projected on, so their neighbours' counts and shares take in part of that weight.", "The empty d shell of Sr is projected on for the shares, and not for the counts.", "The d shell of Sr is wide enough to take in part of the neighbours' states, so its weight at the Fermi level can be too high.", "These states are calculated without spin–orbit coupling, which would split Bi 6p."], "structure": {"cell": {"a": 6.086, "b": 10.911, "c": 14.417}, "sites": [["Sr", "8i", 0, 0, 0.3685], ["Pd", "4a", 0, 0, 0], ["Pd", "8e", 0.25, 0.25, 0], ["Bi", "16m", 0, 0.161, 0.1463]], "relaxed_in": "r²SCAN+rVV10", "starting_structure": "a calculated one from the Alexandria database"}, "values": {"filled_shells": {"Pd 4d": {"electrons_per_atom": 9.4, "centre_eV": -3.09, "lower_mark_eV": -4.4, "upper_mark_eV": -1.7}, "Bi 6s": {"electrons_per_atom": 1.8, "centre_eV": -11.14, "lower_mark_eV": -12.2, "upper_mark_eV": -6.2}, "Bi 6p": {"electrons_per_atom": 3.6, "centre_eV": -2.87, "lower_mark_eV": -5.0, "upper_mark_eV": -0.6}}, "states_at_the_fermi_level_per_eV_per_atom": 0.46, "mean_states_per_eV_per_atom_in_ranges_from_the_fermi_level": {"−1.5 to 0 eV": 0.51, "−0.3 to 0 eV": 0.44, "0 to 0.3 eV": 0.38, "0 to 1.5 eV": 0.53}, "shares_at_the_fermi_level_percent": {"Bi 6p": 55, "Sr 4d": 19, "Pd 4d": 16, "Bi 6s": 3, "the rest": 7}, "states_at_the_fermi_level_per_eV_per_atom_of_its_element": {"Sr 4d": 0.39, "Pd 4d": 0.23, "Bi 6s": 0.029, "Bi 6p": 0.56}}, "ground_state": {"method": "r²SCAN+rVV10", "program": "our DFT code", "energy_above_hull_meV_per_atom": 82, "magnetic_order": "none"}, "notes_on_the_results": {"notes": ["Within 1.5 eV of the Fermi level the density of states, per eV and atom and averaged over about 0.1 eV, is highest (0.82) at −1.05 eV. It stays above half of that from −1.33 to −0.53 eV. Within 1.5 eV of the Fermi level it is lowest (0.32) at −0.40 eV.", "The remaining notes are on the crystal's structure and ground state.", "The crystal lies 82 meV per atom above another structure of this formula, one built by analogy with a form of Ca₂Pd₃Sb₄, in space group I4/mmm."]}, "run_times": {"this_property": ["Our DFT code, r²SCAN+rVV10 single point with density of states, 2 runs (9 atoms, 7×7×7 k-mesh, 13×13×13 k-mesh for the density of states): 56 to 78 s each on 16 vCPUs (Intel Xeon).", "Of these, the runs added for the analysis of the shells (methods run: r²SCAN+rVV10) used 15 vCPU-minutes.", "Of these, the runs added for the analysis of the Fermi level (methods run: r²SCAN+rVV10) used 21 vCPU-minutes.", "A calculation may also rest on runs that weren't added for it."]}}